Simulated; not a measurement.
{"material": "amorphous Si oxynitride with 15% N", "nominal_atomic_percent": {"N": 9.76, "O": 55.28, "Si": 34.96}, "how_its_cells_were_made": "The learned potential PET-MAD-S 1.6 cooled 6 melts of about 102 atoms (starting temperature 3900 to 4500 K) at 86 to 99 K/ps, with its pressure corrected to DFT's, to 45% of their starting temperature, and then to 300 K in a few ps. VASP, in r²SCAN+rVV10 without spin, then relaxed each glass's atoms and volume at 0 K. Springs kept the hot anions from pairing. So fast a quench leaves more disorder than a real glass has, and the composition may really crystallise or unmix.", "cell": "Number 6 of 6. One cell's values scatter about the glass's.", "atoms_in_the_cell": {"N": 10, "O": 57, "Si": 36}, "structure": {"method": "A learned potential's quench, last relaxed in r²SCAN+rVV10 by our DFT code.", "cubic_cell_side_angstrom": 11.316, "positions_angstrom": {"N": [[7.14, 4.06, 10.87], [3.18, 3.27, 8.86], [1.17, 1.46, 7.82], [8.35, 9.95, 8.33], [0.85, 1.7, 10.71], [4.57, 5.1, 10.55], [10.13, 8.92, 6.01], [0.62, 8.37, 10.72], [6.92, 9.32, 1.36], [5.38, 9.0, 10.74]], "O": [[4.72, 5.14, 7.73], [6.66, 6.73, 6.69], [7.66, 9.95, 6.09], [8.81, 2.37, 5.7], [0.69, 5.71, 3.33], [2.73, 6.55, 0.85], [5.49, 9.95, 8.21], [7.31, 11.01, 10.5], [0.57, 3.26, 1.78], [9.17, 1.63, 3.22], [10.13, 0.04, 7.09], [4.63, 1.67, 7.57], [10.61, 3.62, 4.05], [8.4, 7.14, 4.75], [1.02, 10.62, 9.33], [2.31, 4.02, 0.2], [5.09, 2.75, 1.12], [8.92, 11.04, 1.53], [5.05, 0.14, 0.6], [1.98, 3.7, 6.41], [3.23, 0.77, 9.64], [3.22, 1.8, 4.99], [3.64, 6.13, 3.27], [1.19, 7.74, 5.36], [11.21, 1.37, 5.2], [3.03, 9.08, 9.35], [9.47, 5.03, 9.46], [7.96, 4.74, 5.57], [10.05, 4.07, 7.11], [0.85, 8.45, 7.91], [4.95, 11.26, 5.61], [2.77, 1.62, 1.27], [10.65, 7.82, 3.64], [9.85, 2.03, 0.68], [4.8, 7.54, 8.42], [0.7, 4.08, 8.7], [6.27, 6.6, 0.7], [7.36, 1.76, 1.03], [4.48, 8.18, 1.9], [9.95, 2.57, 9.36], [5.57, 2.07, 10.02], [9.78, 8.6, 1.43], [8.65, 9.42, 3.59], [7.67, 3.74, 8.0], [4.22, 6.81, 5.83], [1.98, 3.61, 3.79], [6.99, 6.01, 9.46], [6.93, 0.67, 7.4], [1.91, 8.0, 2.86], [5.83, 2.1, 5.2], [4.16, 4.3, 5.02], [9.19, 8.99, 10.44], [4.67, 0.86, 2.98], [6.09, 5.95, 4.22], [1.06, 10.44, 6.19], [2.53, 5.79, 9.52], [9.89, 0.15, 10.16]], "Si": [[10.43, 3.97, 8.68], [6.16, 5.51, 10.81], [10.48, 8.62, 11.3], [4.62, 1.14, 4.53], [8.56, 3.69, 6.6], [3.19, 7.26, 2.22], [9.43, 8.35, 4.54], [6.92, 10.35, 7.54], [1.62, 2.64, 0.67], [6.17, 10.37, 0.14], [3.8, 4.85, 9.0], [4.23, 1.94, 9.1], [1.6, 0.78, 9.4], [8.51, 9.54, 1.99], [7.88, 4.63, 9.38], [5.75, 8.13, 0.89], [6.35, 2.64, 0.07], [2.85, 3.36, 5.1], [0.81, 7.27, 3.83], [8.8, 1.33, 1.67], [5.12, 6.62, 7.17], [0.54, 8.87, 6.37], [9.17, 10.05, 6.84], [8.7, 10.42, 9.88], [4.51, 5.8, 4.57], [4.35, 1.34, 1.47], [10.45, 1.61, 10.56], [0.59, 4.09, 3.2], [1.38, 9.03, 9.36], [9.95, 2.21, 4.54], [0.29, 0.53, 6.57], [5.69, 1.14, 6.53], [4.62, 8.93, 9.2], [2.95, 5.42, 11.08], [7.28, 6.17, 5.3], [1.74, 3.11, 7.9]]}}, "density": {"method": "The volume that VASP's r²SCAN+rVV10 gave after the learned potential's quench.", "known_error": "It was 4% from the measured density (root mean square) in 45 oxide glasses and dense films.", "g_per_cm3": 2.36}, "thermal_conductivity": {"method": "Calculated by the harmonic theory of Allen and Feldman, in r²SCAN+rVV10 without spin, by our plane-wave PAW DFT code. That relaxed the cell's atoms again at its volume, to 0.003 eV/Å, and found its force constants by perturbation theory, at 500 eV and Γ. They were interpolated to 4×4×4 wavevectors, with the long-ranged forces of the Born charges. A mode's diffusivity sums its couplings to the others by the heat flux, and we gave that sum's delta function a Gaussian's standard deviation of 1.5 meV, which is four spacings of the lower half of the modes. The modes have Bose–Einstein statistics, and the structure is frozen at every temperature. Anharmonicity, the long free paths of sound waves, any electrons' heat and a film's interfaces are left out.", "known_error": "It usually reads low, and it failed its check on films. For about 55 bulk oxide glasses at room temperature, it gave a median 0.8 of the measured value, and 0.65 to 1.1 for eight in ten. About a quarter of those were measured as diffusivities, which we multiplied by our own heat capacities. For 19 oxide and nitride films the median was 0.8 too, but that range was 0.5 to 1.6, and it predicted the changes between one laboratory's films no better than assuming none. In–Zn and In–Ga–Zn oxides read 0.45 to 0.75, and no oxide of Hf or Zr could be checked. Other temperatures are nearly unchecked, and the cold values can be much lower still, as Si₃N₄'s was at 100 K.", "at_300_k_w_per_m_k": 0.978, "along_x_y_and_z_at_300_k_w_per_m_k": [1.06, 0.784, 1.09], "by_temperature_w_per_m_k": {"100 K": 0.45, "150 K": 0.651, "200 K": 0.794, "250 K": 0.899, "300 K": 0.978, "400 K": 1.09, "500 K": 1.16, "600 K": 1.2}}, "dielectric_response": {"method": "Perturbation theory in r²SCAN+rVV10 by our DFT code, on a shifted 2×2×2 mesh, with the ions' part from the harmonic modes at Γ. One soft mode can dominate that part in a cell.", "known_error": "These weren't themselves checked against measurements. In 356 oxide cells both constants were a median 2% above those of a method in VASP, whose static constant erred by about 25% against measured oxides. That one was 1.6 to 1.8 times too high for five of nine films with much La or Zr, and only 0.4 to 0.6 of the four highest measured constants, those of Nb₂O₅, SrTa₂O₆, LaLuO₃ and a bismuth borate.", "electronic_dielectric_constant": 2.38, "static_dielectric_constant": 4.3, "mean_born_charges_e": {"N": -1.95, "O": -1.66, "Si": 3.17}}, "run_times": ["r²SCAN+rVV10 relaxation, perturbation theory with a field and Allen–Feldman sums in our DFT code (103 atoms): 383 s on 16 vCPUs (AMD EPYC)."]}